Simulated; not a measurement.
{"formula": "Ba2Sc2O5", "space_group": "Ima2", "property": "electric field gradients and quadrupole couplings", "method": {"name": "r²SCAN", "program": "dft", "known_error": "In our tests on 74 crystals, 83 quadrupole couplings of various elements lay typically 10% from the measured ones, and within 25% four times in five, though small ones can be far off."}, "notes": ["The gradients are for atoms at rest. Vzz is the tensor's principal value of largest size. A coupling is the size of eQVzz/h, for the isotope's tabulated quadrupole moment Q (Stone, IAEA, INDC(NDS)-0833, 2021). A site's number counts its element's sites in the structure's order.", "The remaining notes are on the crystal's structure and ground state.", "The gap in r²SCAN is typically 20 to 30% too narrow, by our tests."], "caution": "The crystal's structure or ground state is in some doubt; see the notes after the results.", "structure": {"cell": {"a": 16.311, "b": 6.064, "c": 5.935}, "sites": [["Ba", "8c", 0.109, 0.0136, 0], ["Sc", "4a", 0, 0, 0.497], ["Sc", "4b", 0.25, 0.5676, 0.0267], ["O", "4b", 0.25, 0.6573, 0.3466], ["O", "8c", 0.0076, 0.7469, 0.2489], ["O", "8c", 0.1372, 0.0493, 0.4856]], "relaxed_in": "r²SCAN", "starting_structure": "a calculated one from the Alexandria database"}, "values": {"sites": {"Ba": {"Vzz_1e21_V_per_m2": 7.66, "asymmetry": 0.65, "isotope": "137Ba", "quadrupole_coupling_size_MHz": 43.7, "highest_NQR_line_MHz": 23.4}, "Sc1": {"Vzz_1e21_V_per_m2": 4.59, "asymmetry": 0.23, "Vzz_axis": "along a (towards a neighbouring O)", "isotope": "45Sc", "quadrupole_coupling_size_MHz": 24.4, "highest_NQR_line_MHz": 5.2}, "Sc2": {"Vzz_1e21_V_per_m2": -7.0, "asymmetry": 0.49, "Vzz_axis": "along a", "isotope": "45Sc", "quadrupole_coupling_size_MHz": 37.3, "highest_NQR_line_MHz": 7.78}, "O1": {"Vzz_1e21_V_per_m2": 1.95, "asymmetry": 0.72, "isotope": "17O", "quadrupole_coupling_size_MHz": 1.21, "highest_NQR_line_MHz": 0.334}, "O2": {"Vzz_1e21_V_per_m2": -0.49, "asymmetry": 0.76, "isotope": "17O", "quadrupole_coupling_size_MHz": 0.306, "highest_NQR_line_MHz": 0.084}, "O3": {"Vzz_1e21_V_per_m2": -2.46, "asymmetry": 0.68, "isotope": "17O", "quadrupole_coupling_size_MHz": 1.52, "highest_NQR_line_MHz": 0.424}}}, "ground_state": {"method": "r²SCAN", "program": "dft", "energy_above_hull_meV_per_atom": 33, "magnetic_order": "none"}, "notes_on_the_results": {"notes": ["The remaining notes are on the crystal's structure and ground state.", "Another structure of this formula, one from the Materials Project in space group Pbam, lies 15 meV per atom below the crystal."]}, "run_times": {"this_property": ["r²SCAN single point with electric field gradients (18 atoms, 144 k-points): 29 s on 4 vCPUs (AMD EPYC)."]}}